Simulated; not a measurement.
{"formula": "SbF3", "space_group": "Ama2", "property": "relaxed structure and ground state", "method": {"name": "vdW-DF2", "program": "VASP 6.6.1", "in_general": "The crystal is relaxed with density functional theory in VASP, a plane-wave PAW code, using vdW-DF2, a nonlocal van der Waals functional, with spin. DFT starts from a learned potential's guess (PET-MAD or PET-OMat) where that lies near the starting structure, and from the starting structure too where the guess goes far. A few collinear magnetic orders are tried wherever a moment survives, and the relaxation keeps the starting symmetry unless such an order lowers it. All this is at 0 K, for perfectly ordered crystals, without zero-point energy, spin–orbit coupling or a Hubbard U. VASP gives the energies, forces and stresses, and our own optimiser moves the atoms and the cell, with the stress corrected for the finite cutoff."}, "values": {"volume_Å3_per_atom": 17.29, "density_g_per_cm3": 4.29, "formation_energy_eV_per_atom": -2.518, "band_gap_eV": 4.51, "least_direct_gap_eV": 4.77, "magnetic_order": "none"}, "structure": {"cell": {"a": 7.306, "b": 7.555, "c": 5.011}, "sites": [["Sb", "4b", 0.25, 0.2152, 0], ["F", "4b", 0.25, 0.464, 0.1602], ["F", "8c", 0.0657, 0.3088, 0.7296]], "relaxed_in": "vdW-DF2", "starting_structure": "a measured one from the Crystallography Open Database", "before_relaxation": {"space_group": "Ama2", "cell": {"a": 7.26, "b": 7.46, "c": 4.95}, "sites": [["Sb", "4b", 0.25, 0.2138, 0], ["F", "4b", 0.25, 0.4474, 0.153], ["F", "8c", 0.0685, 0.294, 0.7398]]}}, "measured": ["Measured at an unlisted temperature: a = 7.260 Å, b = 7.460 Å and c = 4.950 Å (Journal of the Chemical Society A: Inorganic, Physical, Theoretical, page 2751, 1970; COD 1527327). The relaxed volume is 3.2% larger. In the measured cell, the relaxed fractional coordinates put every atom within 0.14 Å of its measured place. One Sb atom's 3 nearest F in the measured crystal lie at a mean of 1.92 Å, and in the relaxed one the same atoms lie at a mean of 2.04 Å. Either the calculation or the measurement may be at fault, since published coordinates are often much less sure than the cell."], "notes_on_the_results": {"notes": ["Relaxed SbF₃: space group Ama2, 8 atoms in the primitive cell, 17.29 Å³ per atom, 4.29 g/cm³", "Neighbours: Sb has 6 F (3 at 2.04, 1 at 2.55 and 2 at 2.58 Å) [SbF₃ trigonal pyramid]. F1 has 2 Sb at 2.04 and 2.55 Å (161° apart). F2 has 2 Sb at 2.04 and 2.58 Å (150° apart).", "The strongest bonds, judged by their lengths, form separate SbF₃ groups, and the shortest contact between those is Sb–F at 2.55 Å.", "Formation energy: −2.518 eV per atom, from rhombohedral Sb (space group R-3m) and F₂ molecules.", "Magnetism: no moments survive from a start with parallel spins.", "Band gap (vdW-DF2): 4.51 eV, indirect, from the zone-boundary point k = (0, 1, 0) to Γ. The least direct gap is 4.77 eV, at a point near k = (0.22, 0.83, 0). Here k is in the reciprocal axes of the conventional cell."]}, "run_times": {"this_calculation": ["VASP, vdW-DF2 single point (8 atoms, 32 k-points, spin-polarised, light settings): 57 s on 16 vCPUs (Intel Xeon).", "The learned potential PET-OMat, finite-difference Hessian to precondition DFT's relaxation, 2 runs (8 atoms): 8 to 10 s each on 4 vCPUs (AMD EPYC).", "VASP, vdW-DF2 relaxation, 2 runs (8 atoms): 3.9 min (32 k-points, 7 steps) and 6.9 min (144 k-points, 4 steps) on 16 vCPUs.", "VASP, vdW-DF2 single point with band energies (8 atoms, 60 k-points, bands at 160 k-points): 1.7 min on 16 vCPUs (Intel Xeon).", "Together these used 3.6 vCPU-hours."]}}